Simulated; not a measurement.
{"formula": "ScB12", "space_group": "Fm-3m", "property": "lattice thermal conductivity", "of": {"temperature_K": 300}, "method": {"name": "the phonons' Boltzmann equation by relaxation times, with three-phonon and isotope scattering but none by electrons, and wave-like tunnelling between branches, on forces from r²SCAN", "program": "The DFT code and phono3py 4.13, with our own scripts for the force constants", "known_error": "In our tests near 300 K, some in PBEsol, crystals that were too anharmonic for this method or had imaginary modes came out at 0.3 to 4 times the measured value."}, "notes": ["As calculated, the crystal has no gap, or one of under 0.1 eV. Heat that electrons carry, which is most of a good metal's, is left out, and so is their scattering of phonons."], "caution": "Some of these results are doubtful; see the notes after them.", "structure": {"cell": {"a": 7.4}, "sites": [["Sc", "4a", 0, 0, 0], ["B", "48i", 0.5, 0.1693, 0.1693]], "relaxed_in": "r²SCAN", "starting_structure": "a measured one from the Crystallography Open Database"}, "values": {"conductivity_W_per_m_K": null}, "ground_state": {"method": "r²SCAN", "program": "dft", "energy_above_hull_meV_per_atom": 0, "magnetic_order": "none"}, "notes_on_the_results": {"notes": ["The conductivity isn't settled, since the fitted force constants give imaginary phonons, among them one of 55i cm⁻¹ at Γ, with 100% of its kinetic energy on B. That may be the fit's error or a real instability.", "With the imaginary modes simply left out, phono3py gives 6.4 W/(m K) at 300 K, as a mean over directions. That is by relaxation times and tunnelling, and without four-phonon scattering. It may be far off, and counts as no value. In our test in DFT, five real crystals with modes of up to 110i cm⁻¹ came out at 0.3 to 1.9 times their measured conductivities.", "Its harmonic spectrum, by frozen waves, leaves it unsettled whether any mode is imaginary. The lowest came out at 52i cm⁻¹ at Γ."]}, "run_times": {"this_property": ["Drawing of randomly displaced supercells: 1 s on 4 vCPUs (AMD EPYC).", "r²SCAN single point, 50 runs: from 5 s (39 atoms, 60 k-points) to 41 s (65 atoms, 45 k-points) on 16 vCPUs, summing to 14 min.", "phono3py, harmonic phonons, after a fit of force constants to given forces (13 atoms, 729 q-points): 15 s on 16 vCPUs (AMD EPYC).", "phono3py, phonon Boltzmann transport by relaxation times with three-phonon scattering, after a fit of force constants to given forces (13 atoms, 729 q-points): 57 s on 16 vCPUs (Intel Xeon).", "Together these used 4.2 vCPU-hours."]}}